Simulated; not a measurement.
{"formula": "KLiCuBr4", "space_group": "P-1", "property": "refractive index and optical absorption", "method": {"name": "r²SCAN+rVV10 by independent particles, moved to HSE06's gap, without excitons, local fields, phonons or spin–orbit coupling", "program": "dft", "known_error": "We have no test on magnets, and in our tests on 54 other crystals with direct gaps over 1.2 eV, it missed the refractive index measured below the gap by 3% on average."}, "notes": ["The onsets share the error of HSE06's gap. In our tests on 44 magnetic insulators of 3d metals, HSE06 missed the measured gap, mostly an edge of absorption, by 0.7 eV on average, and was usually too wide.", "The remaining notes are on the crystal's structure and ground state.", "Without a U, the gap in r²SCAN+rVV10 of a compound with moments on an open d shell can be several times too narrow.", "r²SCAN+rVV10 can choose the wrong magnetic order, or give one to a crystal that really has none."], "caution": "Some of these results are doubtful; see the notes after them.", "structure": {"cell": {"a": 6.734, "b": 8.111, "c": 8.396, "alpha": 112.15, "beta": 106.22, "gamma": 90.32}, "sites": [["K", "2i", 0.2292, 0.2226, 0.353], ["Li", "2i", 0.2341, 0.3453, 0.8636], ["Cu", "2i", 0.3127, 0.7122, 0.251], ["Br", "2i", 0.0469, 0.8082, 0.064], ["Br", "2i", 0.0888, 0.6254, 0.3882], ["Br", "2i", 0.4051, 0.0788, 0.7039], ["Br", "2i", 0.4953, 0.5438, 0.7914]], "relaxed_in": "r²SCAN+rVV10", "starting_structure": "a calculated one from the Alexandria database"}, "values": {"refractive_index_at_long_wavelengths": 1.87, "electronic_permittivity": 3.5, "refractive_index_at_589_nm": 2.36, "refractive_index_at_589_nm_by_polarisation": {"at 51° from c": 1.94, "at 43° from a": 2.2, "at 45° from c": 2.86}, "birefringence_at_long_wavelengths": 0.238, "birefringence_at_589_nm": 0.919, "abbe_number": null, "onset_of_direct_absorption_at_1_per_μm_eV": 2.09, "onset_above_band_gap_eV": 0.03, "onset_of_direct_absorption_at_10_per_μm_eV": 2.2, "direct_absorption_at_589_nm_per_μm": 2.7, "efficiency_of_an_ideal_solar_cell_0.5_μm_thick_by_direct_absorption_percent": 20.4}, "ground_state": {"method": "r²SCAN+rVV10", "program": "dft", "energy_above_hull_meV_per_atom": 51, "magnetic_order": "antiferromagnetic"}, "notes_on_the_results": {"notes": ["Every transition is moved up by 1.24 eV, which makes the least direct gap 2.09 eV, as in HSE06. The band gap in HSE06 is 2.06 eV, and without phonons nothing is absorbed between the two.", "The transition across r²SCAN+rVV10's least direct gap is forbidden or nearly so: its Kane energy 2|p|²/m is under 0.01 eV. No transition at that point up to 3.0 eV higher has a mean Kane energy of 1 eV.", "Some polarisation reaches 1 per μm at 2.09 eV, and at 2.18 eV all of them do, a spread of 0.09 eV. The first polarisation lies at 40° from a and the last at 56° from c, 90° apart.", "Up to 9 eV, the mean ε₂, smoothed by 0.1 eV, has peaks of 1.9 at 2.3 eV, 1.6 at 4.8 eV and 0.68 at 6.0 eV.", "Light of 589 nm lies above the direct gap, so the index there is the real part of a complex one, which we haven't tested and which can change fast with the wavelength. The mean index doesn't rise from 656 nm to 486, where it is 2.07 and 1.92, so it has no Abbe number.", "Sunlight (AM1.5G) offers 13.3 mA/cm² above the band gap of 2.06 eV, of which a film 500 nm thick on a mirror, with no reflection at its front, absorbs 12.6. With only the radiative loss of a perfect absorber with that gap, a film's efficiency would be 20.4%. That is as uncertain as the absorption near the edge.", "The shift exceeds the gap that it corrects, so the strength of the absorption near the edge is uncertain. Where that absorption is strong, the index is uncertain too, even at long wavelengths. In a magnet one shift for all transitions is crude, and those within an ion's own shell, which colour many such crystals, are missing.", "The remaining notes are on the crystal's structure and ground state.", "The crystal's relaxation began in space group P2_1/m with 14 atoms in the primitive cell, and didn't keep that symmetry.", "The pattern of the opposed spins is in doubt, since the order that was lowest in rougher runs seems to lack a change of structure by which the ground state gained."]}, "run_times": {"this_property": ["HSE06 single point with band energies (28 atoms, 12 k-points, bands at 9 k-points, spin-polarised): 86 s on 32 vCPUs (Intel Xeon).", "r²SCAN+rVV10 single point with independent-particle optics (28 atoms, 63 k-points, 260 bands, k·p interpolation between the k-points, spin-polarised): 6.2 min on 16 vCPUs (Intel Xeon).", "r²SCAN+rVV10 single point with independent-particle optics (28 atoms, 63 k-points, 1 k-point for the optics, 44 empty bands, spin-polarised): 2.9 min on 16 vCPUs (Intel Xeon).", "Together these used 3.2 vCPU-hours."]}}